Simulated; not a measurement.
{"formula": "Ba2SrWO6", "space_group": "C2/m", "property": "point defect", "of": {"defect": "Sr vacancy"}, "method": {"name": "r²SCAN supercell at one k-point, searched from several starting structures in PBEsol, corrected for its size, and set against HSE06's band edges", "program": "VASP 6.6.1, with our DFT code for the band edges and the permittivity, and pydefect 0.10.1 for the correction"}, "notes": ["Charges from +4 to −2 were calculated, in a supercell of 60 atoms whose images lie 10.4 Å apart. There, at one mean-value k-point, away from Γ, VASP relaxed 49 defect structures with PBEsol, and then, with r²SCAN, the best at each charge that the defect held. A relaxation stops, often at its first step in the second functional, once it is predicted to gain under 4 meV more in the first or 8 meV in the second, and that gain is counted. One that runs out of steps may have up to 50 meV left. The size correction (after Kumagai and Oba) uses a static permittivity of 19 to 31 by axis.", "The band edges are HSE06's, by our DFT code, 4.3 eV apart. Aligned by the mean electrostatic potential, HSE06's valence-band top lies 0.72 eV below r²SCAN's, and its conduction-band bottom 0.35 eV above r²SCAN's, whose gap is 3.23 eV with the supercell's settings. These values leave out spin–orbit coupling, which narrows the ground state's gap by 0.02 eV. Unless it is said below, a deep level stays put while those edges move, so its depth changes by that edge's shift.", "Only the nearest neighbours are listed, so longer bonds may be left out.", "The remaining notes are on the crystal's structure and ground state.", "In a wide-gap oxide of Ti, V, Nb, Ta, Mo or W, the gap in r²SCAN is typically 0 to 15% below the measured edge of absorption, by our tests."], "caution": "Some of these results are doubtful; see the notes after them.", "values": {"stable_charges": null, "transition_levels": null, "formation_energy_with_fermi_level_at_valence_band_top_eV": null, "formation_energy_with_fermi_level_in_mid_gap_eV": null}, "structure": {"cell": {"a": 10.444, "b": 6.036, "c": 6.138, "beta": 125.03}, "sites": [["Ba", "4i", 0.2477, 0, 0.7409], ["Sr", "2a", 0, 0, 0], ["W", "2d", 0, 0.5, 0.5], ["O", "4i", 0.2815, 0, 0.2089], ["O", "8j", 0.0404, 0.2749, 0.3233]], "relaxed_in": "r²SCAN", "starting_structure": "a calculated one from the Materials Project"}, "ground_state": {"method": "r²SCAN", "program": "our DFT code", "energy_above_hull_meV_per_atom": 0, "magnetic_order": "none"}, "notes_on_the_results": {"notes": ["The defect's levels aren't settled, since at a charge of +4 the whole cell rearranged. Started from the same rearrangement, the perfect supercell gains nothing that matters in PBEsol, so the rearrangement is the defect's own, and reaches too far for this cell.", "The study goes on without counting those runs of the defect, so none of the numbers below is settled. As the Fermi level rises through the gap, the defect's charge goes from +3 to −2. (+3/−2) lies 1.49 eV above the valence-band top and 2.81 eV below the conduction-band bottom. It takes more than one electron at once (negative U), and there the charge +2 lies 0.16 eV higher, +1 lies 0.01 eV higher, 0 lies 0.63 eV higher and −1 lies 0.35 eV higher with its hole self-trapped (and its self-interaction taken out).", "At a charge of −2, its 6 nearest O (at first 2.43 Å away) move about 0.05 Å outwards. At a charge of +3, with one unpaired electron and 94% of the atoms' spin on three O, one O atom nearby moves 1.8 Å towards the site, and then has 2 O at 1.36 Å, while one other O atom moves 1.0 Å towards the site.", "Formation energy, not settled: 1.04 eV with the Fermi level in mid-gap (−2.11 eV at the valence-band top and −3.26 eV at the conduction-band bottom), under the conditions of growth that favour the defect most, with a chemical potential, counted from the element at 0 K, of −5.24 eV for Sr, in equilibrium with O₂ gas at 1000 K and 1 bar and solid Ba₂WO₅ from the Materials Project. Under the conditions that favour it least, it costs 3.61 eV more. Where the energy is below zero, the defect would form until it had moved the Fermi level.", "At a charge of +3 the defect can capture an electron from the conduction-band bottom, which frees 2.65 eV. Its luminescence isn't settled, since its levels aren't, so these numbers are only for information. The atoms then move, by 5.2 amu^½ Å in mass-weighted distance, and give 1.42 eV to phonons, so the emission peaks at 1.24 eV. Of that relaxation, 0.50 eV is the correction for the cell's size, mostly for the ions' polarisation beyond it. The motion and its forces are only those within the cell. By the forces that set off that motion, the phonons' mean energy is 86 meV, and so the Huang–Rhys factor is 17. That makes the band 0.82 eV wide at half its height in the cold, and 0.85 eV at 300 K. The two states' parabolas cross 0.27 eV up, which is the classical barrier to capture without light. Any error in HSE06's gap passes into these energies. This capture is at the level (+3/+2), 1.64 eV above the valence-band top and 2.65 eV below the conduction-band bottom. That isn't among the levels above, since the state at a charge of +2 misses being stable by 0.16 eV where it comes nearest. In that state, one O atom nearby moves 1.9 Å towards the site, and then has 2 O at 1.48 Å.", "At a charge of +4, +3, +2 and 0 at least one starting structure didn't settle, or rearranged the whole cell, and is left out. At a charge of 0 or above, the vacancy's holes can bond the anions around it in many ways. So further starting structures brought those anions together, or moved one towards the empty site. The most promising new structures, if any, were also relaxed in r²SCAN, and count where it finds them clearly lower. A still lower one isn't ruled out.", "These further numbers aren't settled. A state at a charge of +4 isn't counted, since the whole cell rearranged. If it is counted, then by r²SCAN's own states, at +4, +3, +2, +1, 0, −1 and −2, without the trapped one, (+4/+3) lies 1.44 eV above the valence-band top."], "on_the_method": {"known_error": "This sort of defect wasn't checked systematically, but donors' levels deeper than 0.1 eV were 0.4 eV from measured ones on average, and anion vacancies' 0.6 eV; formation energies were 0.5 eV off for Schottky and Frenkel pairs, nearly all in halides, and a like calculation of neutral oxygen vacancies was 0.8 eV off."}}, "run_times": {"this_property": ["Our DFT code, r²SCAN single point (10 atoms, 4×4×4 k-mesh): 9 s on 4 vCPUs (AMD EPYC).", "Our DFT code, HSE06 single point with band energies (10 atoms, 3×3×3 k-mesh, bands at 5 k-points): 32 s on 16 vCPUs (AMD EPYC).", "Our DFT code, r²SCAN single point with band energies (10 atoms, 5×5×5 k-mesh, bands at 4 k-points): 13 s on 4 vCPUs (AMD EPYC).", "Our DFT code, r²SCAN DFPT Γ-point phonons, permittivity and Born charges with their ground state (10 atoms, 4×4×4 k-mesh, further k-points of its own for the field's response): 24 s on 16 vCPUs (AMD EPYC).", "pydefect, finite-size charge corrections, 57 runs: 2 to 3 s each on 4 vCPUs, summing to 2.2 min.", "Its runs, timed or not, include those on the perfect crystal, and any on an element, but not those behind its hull of competing phases."]}}